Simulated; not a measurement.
{"formula": "La6HfO12", "space_group": "R-3", "property": "electric field gradients and quadrupole couplings", "method": {"name": "r²SCAN", "program": "dft", "known_error": "In our tests on 74 crystals, none a known magnet or with a U, 83 quadrupole couplings lay typically 10% from the measured ones, but small ones can be far off, and in four salts with nearly degenerate d orbitals Fe's Mössbauer splittings were mostly 1.6 to 3 times too large."}, "notes": ["The gradients are for atoms at rest. Vzz is the tensor's principal value of largest size. A coupling is the size of eQVzz/h, for the isotope's tabulated quadrupole moment Q (Stone, IAEA, INDC(NDS)-0833, 2021). A site's number counts its element's sites in the structure's order.", "Spin–orbit coupling is left out, which can move the gradients at and beside Hf. In our tests it moved some heavy elements' by next to nothing, and Bi's in Bi₂Se₃ by over half.", "The gradients are those of the magnetic state, whose order, uneven filling of the orbitals or slight distortion can give a site a gradient or an asymmetry that the structure's symmetry forbids. Where it makes a site's atoms differ, the largest is given. An NQR line leaves out the hyperfine field of that order, which would split it.", "The remaining notes are on the crystal's structure and ground state.", "Without a U, r²SCAN can turn an insulating oxide or halide with moments into a metal.", "r²SCAN can give a metal moments that are too large, or that the real one lacks, and can choose the wrong order."], "caution": "Some of these results are doubtful; see the notes after them.", "values": {"sites": {"La": {"Vzz_1e21_V_per_m2": 8.36, "asymmetry": 0.52, "Vzz_axis": "at 57° to its shortest bond (to O)", "isotope": "139La", "quadrupole_coupling_size_MHz": 41.6, "highest_NQR_line_MHz": 8.68}, "Hf": {"Vzz_1e21_V_per_m2": 26.6, "asymmetry": 0.0, "isotope": "177Hf", "quadrupole_coupling_size_MHz": 2167, "highest_NQR_line_MHz": 464}, "O1": {"Vzz_1e21_V_per_m2": 4.9, "asymmetry": 0.13, "isotope": "17O", "quadrupole_coupling_size_MHz": 3.03, "highest_NQR_line_MHz": 0.907}, "O2": {"Vzz_1e21_V_per_m2": 1.37, "asymmetry": 0.61, "isotope": "17O", "quadrupole_coupling_size_MHz": 0.848, "highest_NQR_line_MHz": 0.239}}}, "structure": {"cell": {"a": 10.412, "c": 9.898}, "sites": [["La", "18f", 0.0568, 0.2631, 0.657], ["Hf", "3a", 0, 0, 0], ["O", "18f", 0.0427, 0.2278, 0.4029], ["O", "18f", 0.0408, 0.1935, 0.8939]], "relaxed_in": "r²SCAN", "starting_structure": "a calculated one from the Alexandria database"}, "ground_state": {"method": "r²SCAN", "program": "dft", "energy_above_hull_meV_per_atom": 96, "magnetic_order": "ferromagnetic"}, "notes_on_the_results": {"notes": ["At Hf, O1 and O2, a coarser mesh of k-points may change the gradient by up to a quarter, or by 0.04 × 10²¹ V/m² where it is small.", "The remaining notes are on the crystal's structure and ground state.", "The ground state's Fermi level lies about 0.2 eV below a gap of about 4.5 eV, with 2 holes between them for every 19 atoms."]}, "run_times": {"this_property": ["r²SCAN single point with electric field gradients, 2 runs (19 atoms, spin-polarised): 42 s (7×7×7 k-mesh) and 56 s (686 k-points) on 16 vCPUs (AMD EPYC)."]}}